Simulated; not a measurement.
{"formula": "La8GaAl7O24", "space_group": "Pm-3m", "property": "large polarons", "method": {"name": "r²SCAN, by Fröhlich's model and Feynman's solution of it, from the band masses, the Born charges and the vibrations at Γ", "program": "dft", "known_error": "In our tests on six simple semiconductors and halides, the electrons' coupling lay within 20% of the value that follows from measurements in five (listed by Devreese, arXiv:cond-mat/0004497) and was half of it in CuCl (whose measured phonon we took from memory), and holes, edges of d or f bands and compounds of Pb, Bi or Po weren't tested."}, "notes": ["But for a few atoms, the crystal's cell is nearly 8 copies of a smaller one. The smaller cell's bands and phonon branches are folded into this one's zone, so a gap may be direct, or a state or mode lie at Γ, only by that folding.", "Masses are in electron masses, at the polar phonons' energy from each band edge, and α is the Fröhlich coupling. The model leaves out short-range forces, which can trap a carrier whatever its α.", "The remaining notes are on the crystal's structure and ground state.", "The gap in r²SCAN is typically 20 to 30% too narrow, by our tests."], "caution": "Some of these results are doubtful; see the notes after them.", "structure": {"cell": {"a": 7.597}, "sites": [["La", "8g", 0.2506, 0.2506, 0.2506], ["Ga", "1a", 0, 0, 0], ["Al", "1b", 0.5, 0.5, 0.5], ["Al", "3c", 0, 0.5, 0.5], ["Al", "3d", 0.5, 0, 0], ["O", "6e", 0.2553, 0, 0], ["O", "6f", 0.2504, 0.5, 0.5], ["O", "12h", 0.2507, 0.5, 0]], "relaxed_in": "r²SCAN", "starting_structure": "a calculated one from the Materials Project"}, "values": {"electron_frohlich_coupling": null, "electron_polaron_binding_meV": null, "electron_polaron_mass_m_e": null, "hole_frohlich_coupling": null, "hole_polaron_binding_meV": null, "hole_polaron_mass_m_e": null, "mean_longitudinal_polar_phonon_meV": null}, "ground_state": {"method": "r²SCAN", "program": "dft", "energy_above_hull_meV_per_atom": 8, "magnetic_order": "none"}, "notes_on_the_results": {"notes": ["A vibration at Γ is imaginary, at 126i cm⁻¹, so the crystal would distort. That vibration's kinetic energy is 100% O.", "ε∞ is 4.48. What follows is for the undistorted crystal, and leaves out any vibration that stays imaginary with the long wave's own field. By the others, 1/ε∞ − 1/ε₀, as a mean over directions, is 0.194. The longitudinal polar modes that screen most lie between 32 and 93 meV. Of all this, only ε∞ counts as a value.", "Electrons: the conductivity mass is 0.58, and α uses ⟨√m⟩² = 0.58, over 2 bands. Summed over the polar modes, α is 2.16, and with a mean phonon of 66 meV the length √(ħ/2mω) is 9.9 Å. The polaron is bound by 148 meV, and its mass is 0.88. The bands' mixing, which is left out, would make the polaron heavier. None of these numbers for the electrons counts as a value, since the crystal would distort.", "Holes: the conductivity mass is 1.2, and α uses ⟨√m⟩² = 2.0, over 6 bands. Summed over the polar modes, α is 4.03, and with a mean phonon of 66 meV the length √(ħ/2mω) is 5.3 Å. The polaron is bound by 284 meV, and its mass is 5.1. With the band's anisotropy, the coupling is taken to add to the polaron's mass as α = 5.10 would in a round band. The bands' mixing, which is left out, would make the polaron heavier. By direction and band, the masses run from about 0.64 to 18 or more, so one mass stands for them only roughly. So heavy a carrier, with so short a length, may really be a small polaron, which this model doesn't describe. Another valley, 0.10 eV further from the gap, is left out. None of these numbers for the holes counts as a value, since the crystal would distort."]}, "run_times": {"this_property": ["r²SCAN DFPT Γ-point phonons, permittivity and Born charges with their ground state (40 atoms, 3×3×3 k-mesh, further k-points of its own for the field's response): 86 s on 16 vCPUs (AMD EPYC).", "r²SCAN single point with band energies (40 atoms, 3×3×3 k-mesh, bands at 49 k-points): 19 s on 16 vCPUs (AMD EPYC).", "r²SCAN single point with band energies, 3 runs (40 atoms, 3×3×3 k-mesh, bands at 3 k-points): 11 to 13 s each on 4 vCPUs (AMD EPYC), summing to 36 s.", "Together these used 30 vCPU-minutes."]}}